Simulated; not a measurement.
{"property": "capture of carriers at a defect's level", "host": "silicon", "formula": "Si", "space_group": "Fd-3m", "defect": "Pt on a site of Si next to Sb on a site of Si", "symbol": "Pt_Si–Sb_Si", "level": "(+1/0)", "series": ["Capture at the levels of Pt_Si–Sb_Si in silicon", "Capture at the (+1/0) level of Pt_Si in silicon, alone and with a neighbouring defect", "Capture at the (+1/0) level of Sb_Si in silicon, alone and with a neighbouring defect"], "method": "Every value is calculated by DFT, and not measured, in our plane-wave PAW DFT code. Each is under its method's name: the screened hybrid HSE06; DD-r²SCAN, which is r²SCAN with a share of 1/ε∞ = 0.089 of unscreened exact exchange; the middle-range hybrid HISS; or plain r²SCAN, whose gap is too narrow. The cell has 216 sites, on r²SCAN's lattice, with a shifted 2×2×2 k-mesh and smooth cutoffs centred on 330 eV (HSE06 and HISS) and 570 eV (DD-r²SCAN and r²SCAN). Each charge's start came from a search of many sites, shapes and spins in r²SCAN and HSE06, on an earlier build. HSE06 relaxed those starts. To find two states that a downhill path joins, one charge's structure is then given the other charge and relaxed. Each method relaxed both states at those spins, and followed each along the line through the minima, with closed shells kept unpolarised. Lower electronic states were searched for at both minima's structures, and not at the other points. The points take a looser SCF tolerance than the default, which moved a test's energy by under 0.2 meV. Where the carrier leaves its orbital on the defect, the difference of the two curves is extended as a straight line. Levels have Kumagai and Oba's correction (Phys. Rev. B 89, 195205), and count from that method's own band edges. Cross-sections follow Alkauskas, Yan and Van de Walle (Phys. Rev. B 90, 075202), on each method's anharmonic curves. All take HSE06's electron–phonon coupling with the bands within 26 meV of the edge, uncorrected for the cell's charge, and a point charge's Sommerfeld factor at HSE06's harmonic mean mass. That analysis is by our own code. There is no spin–orbit coupling, dispersion term, vibrational entropy or narrowing of the gap by vibrations.", "lab_check": {"result": "This kind missed most of the marks that were set before it was compared with measurements. Only its levels passed. The figures are HSE06's, mostly for Si, Ge and GaN, and no gate oxide or silicon nitride was checked.", "levels": "Passed in HSE06 and DD-r²SCAN, and missed in the other two. 55 of 57 were found, and missed by 0.13 eV on average (10% of the gap), and by up to 0.67. DD-r²SCAN's missed by 0.13, HISS's by 0.18 and r²SCAN's by 0.28. Differences within a host missed by 0.14 eV, which is 90% of their mean size, though those over 0.2 eV had the right sign in 93% of pairs. The only three in oxides (Ga₂O₃ and ZnO) were all about 0.4 eV too shallow (34 to 71% of their depth). HSE06's gaps of GaN and AlN are 8% too narrow, and the other hybrids' 5 to 16% too wide. Oxides' gaps may be further off.", "relaxation_energies": "Missed. 20 were too large by 0.17 eV on average (53% of the measured mean), as an offset and not a factor, and the other hybrids' were larger still. In GaN about 0.07 eV of that comes from how the measured ones are defined. Changes within a host were good to 28%, and those over 0.1 eV had the right sign in 96% of pairs. Ten phonon energies were 37% too low, largely as they leave out the ions beyond the cell.", "light": "Missed. All 16 energies were too low, by 0.45 eV on average (17%; DD-r²SCAN's missed by 12% and HISS's by 11%) and by up to 1.3 in ZnO, though changes over 0.2 eV within a host all had the right sign. Ten widths in GaN were within 11% on average, but their order was unreliable.", "cross_sections": "Missed badly. 30 of 44 got a value. The 16 that release under three times their relaxation energy were off by a median factor of 10, and by up to 10⁵. The other 14 were off by a median factor of about 6,000, and by up to 10¹⁰ or more, nearly all too low, as were all 7 at attractive centres.", "barriers": "Missed. The cross-sections' own had a value for only 11, which missed by 0.02 eV on average, or as much as their size. Of the 16 classical barriers on the curves, 8 were under 0.1 eV, and the rest were 0.12 to 2.3 eV. So a high barrier or a small cross-section here doesn't show that the real capture is slow."}, "known_error": "A random sample, of 69 levels of 25 defects, was repeated in HSE06 in a cell about twice as large, at one k-point. In gaps over 2 eV the levels moved by 0.3% of the gap on average, the relaxation energies by 1.5% of their mean and the barriers by 5% of theirs. In narrower gaps those were 1.3%, 7% and 27%, the last mostly in a few cases. Cross-sections typically moved under twofold, but at worst by over 10⁵ (in Ge). By the later, fuller set of those repeats, about one in nine distances between the minima, and one in seven Huang–Rhys factors, moved by 10% or more. Searching 26 crossings in all coordinates changed their barriers by about 20% of their mean, and lowered 5 by over 0.1 eV. In a small cell, VASP's HSE06 repeated 172 sums of the two relaxation energies to 0.3% of their mean in the wider gaps, and to 0.5% in the narrower. In one more it ended in another electronic state, and was 55% higher. A barrier that rests on an extended curve is rough. Searching 61 defects again, with three times the random moves, found a lower state at 7 of their 183 stable charges (4%).", "definitions": "Q is the mass-weighted distance along the straight line from the higher charge's minimum (x = 0) to the lower's (x = 1). A charge's relaxation energy is its energy at the other's structure above its own minimum. Its phonon energy is from the cell's curvature along Q about that minimum, and its Huang–Rhys factor counts the phonons in its relaxation. A barrier on the curves is the least classical energy at which the two states meet, with the carrier at its band's edge. Tunnelling or a crossing off the line can make a real activation energy far lower, and a repulsive centre's field adds to it. Marcus's is (released − λ)²/4λ, for the mean relaxation energy λ, where the two are within twofold. A capture is inverted if it releases more than the final charge's relaxation energy. Light's energies are vertical ones, between the level and that band's edge. They're given where they lie in the gap and both charges keep the carrier on the defect, and don't show that it glows. A width is at half height, for a Gaussian. It takes one vibration along the line for all those in the cell, and so is narrower than they would give wherever soft and stiff ones both take part. A cross-section is for direct capture by many phonons alone, into one final structure, and is the coefficient over √(3kT/m), with the density-of-states mass. It leaves out capture through excited or hydrogen-like states, other vibrations, Auger capture and light, so a real one can be far larger. The carrier is taken to be in its band, though many oxides trap holes by themselves. A host's atom between the sites, with an empty site beside it, has sometimes just swung aside by about 1 Å, with its bonds whole. A small v is a vacancy.", "notes_with_values_in_HSE06_unless_they_name_another_method": ["Some of these results are doubtful; see the notes after them."], "band_gap_eV": {"HSE06": 1.14, "DD-r²SCAN": 1.15, "HISS": 1.42, "r²SCAN": 0.77}, "level_above_valence_band_eV": {"HSE06": 0.56, "DD-r²SCAN": 0.53, "HISS": 0.69, "r²SCAN": 0.38}, "distance_between_the_minima_u½Å": {"HSE06": 2.05, "DD-r²SCAN": 1.97, "HISS": 2.04, "r²SCAN": 1.92}, "longest_move_of_an_atom_Å": {"HSE06": 0.12, "DD-r²SCAN": 0.11, "HISS": 0.12, "r²SCAN": 0.11}, "states": [{"charge": 1, "net_spin_μB": 0, "structure_in_HSE06": "One Pt lies on a 4-fold site of Si, with 3 Si at 2.33 Å and 1 Sb at 2.56 Å. One Sb lies on a 4-fold site of Si, with 3 Si at 2.53 Å and 1 Pt at 2.56 Å. Those two atoms are 2.56 Å apart.", "relaxation_energy_eV": {"HSE06": 0.14, "DD-r²SCAN": 0.13, "HISS": 0.16, "r²SCAN": 0.11}, "phonon_energy_meV": {"HSE06": 17, "DD-r²SCAN": 17, "HISS": 18, "r²SCAN": 16}, "Huang_Rhys_factor": {"HSE06": 8.3, "DD-r²SCAN": 7.8, "HISS": 8.9, "r²SCAN": 6.8}}, {"charge": 0, "net_spin_μB": 1, "structure_in_HSE06": "One Pt lies on a 4-fold site of Si, with 3 Si at 2.30 to 2.32 Å and 1 Sb at 2.55 Å. One Sb lies on a 4-fold site of Si, with 3 Si at 2.52 to 2.53 Å and 1 Pt at 2.55 Å. Those two atoms are 2.55 Å apart.", "relaxation_energy_eV": {"HSE06": 0.14, "DD-r²SCAN": 0.13, "HISS": 0.15, "r²SCAN": 0.09}, "phonon_energy_meV": {"HSE06": 16, "DD-r²SCAN": 17, "HISS": 18, "r²SCAN": 16}, "Huang_Rhys_factor": {"HSE06": 8.3, "DD-r²SCAN": 7.7, "HISS": 8.7, "r²SCAN": 5.7}}], "electron_capture": {"reaction": "Pt_Si–Sb_Si(+1) + e⁻ → Pt_Si–Sb_Si(0)", "centre": "attractive", "energy_released_eV": {"HSE06": 0.57, "DD-r²SCAN": 0.61, "HISS": 0.74, "r²SCAN": 0.39}, "barrier_rests_on_an_extended_curve_in": "HSE06, DD-r²SCAN, HISS and r²SCAN", "barrier_on_the_curves_eV": {"HSE06": 0.39, "DD-r²SCAN": 0.5, "HISS": 0.61, "r²SCAN": 0.19}, "Marcus's_barrier_eV": {"HSE06": 0.34, "DD-r²SCAN": 0.44, "HISS": 0.53, "r²SCAN": 0.21}, "emitted_light_eV": {"HSE06": 0.44, "DD-r²SCAN": 0.49, "HISS": 0.58, "r²SCAN": 0.3}, "its_width_at_0_K_eV": {"HSE06": 0.11, "DD-r²SCAN": 0.11, "HISS": 0.12}, "absorbed_light_that_frees_the_carrier_eV": {"HSE06": 0.72, "DD-r²SCAN": 0.75, "HISS": 0.9, "r²SCAN": 0.51}, "doubts_on_the_cross_section": "In HSE06 the capture releases over three times its relaxation energy, where one vibration gives far too little, and other routes usually take over. An attractive centre often captures much faster through its hydrogen-like states.", "direct_multiphonon_cross_section_at_300_K_cm²": {"HSE06": 1.2e-19, "DD-r²SCAN": 7.4e-21, "HISS": 3.4e-22, "r²SCAN": 3.9e-17}, "its_range_among_the_hybrids_in_decades": 2.5, "in_HSE06": {"coupling_eV_per_u½Å": 0.0043, "coupling_taken_at": "Pt_Si–Sb_Si(0)", "Sommerfeld_factor_at_300_K": 7.4, "coefficient_at_300_K_cm³_per_s": 2.5e-12, "cross_section_cm²": {"150 K": 6.2e-22, "450 K": 2e-18}, "its_activation_energy_near_300_K_eV": 0.2}}, "hole_capture": {"reaction": "Pt_Si–Sb_Si(0) + h⁺ → Pt_Si–Sb_Si(+1)", "centre": "neutral", "energy_released_eV": {"HSE06": 0.56, "DD-r²SCAN": 0.53, "HISS": 0.69, "r²SCAN": 0.38}, "barrier_rests_on_an_extended_curve_in": "HSE06, DD-r²SCAN, HISS and r²SCAN", "barrier_on_the_curves_eV": {"HSE06": 0.31, "DD-r²SCAN": 0.25, "HISS": 0.36, "r²SCAN": "0.2 to over 2.5, by where the extension begins"}, "Marcus's_barrier_eV": {"HSE06": 0.33, "DD-r²SCAN": 0.31, "HISS": 0.44, "r²SCAN": 0.19}, "emitted_light_eV": {"HSE06": 0.42, "DD-r²SCAN": 0.4, "HISS": 0.52, "r²SCAN": 0.27}, "its_width_at_0_K_eV": {"HSE06": 0.11, "DD-r²SCAN": 0.11, "HISS": 0.13, "r²SCAN": 0.1}, "absorbed_light_that_frees_the_carrier_eV": {"HSE06": 0.7, "DD-r²SCAN": 0.66, "HISS": 0.84, "r²SCAN": 0.47}, "doubts_on_the_cross_section": "In HSE06 the capture releases over three times its relaxation energy, where one vibration gives far too little, and other routes usually take over.", "direct_multiphonon_cross_section_at_300_K_cm²": {"HSE06": 1.4e-18, "DD-r²SCAN": 6.8e-18, "HISS": 1.9e-19}, "its_range_among_the_hybrids_in_decades": 1.6, "in_HSE06": {"coupling_eV_per_u½Å": 0.015, "coupling_taken_at": "Pt_Si–Sb_Si(+1)", "Sommerfeld_factor_at_300_K": 1.0, "coefficient_at_300_K_cm³_per_s": 2.1e-11, "cross_section_cm²": {"150 K": 2.5e-21, "450 K": 2.9e-17}, "its_activation_energy_near_300_K_eV": 0.22}}, "agreement_between_methods": {"the_level_lies": {"in the gap's lower half": "HSE06, DD-r²SCAN, HISS and r²SCAN"}, "the_lower_barrier_on_the_curves_is": {"the hole's": "HSE06, DD-r²SCAN and HISS"}, "the_electron's_capture_is": {"inverted": "HSE06, DD-r²SCAN, HISS and r²SCAN"}, "the_hole's_capture_is": {"inverted": "HSE06, DD-r²SCAN, HISS and r²SCAN"}, "range_of_λ_among_the_hybrids_as_percent_of_its_mean": 18}, "atoms_in_HSE06": {"orbital_that_takes_the_carrier": "By Löwdin's projections at x = 0.5 and one k-point, which can make like atoms differ, it has 20% on Si3 (mostly p), 20% on Si2 (mostly p) and 16% on Pt1 (mostly d), and 12% on the half of the atoms that is furthest from the defect.", "bonds_and_near_distances_that_change_most_Å_from_+1_to_0": ["Si8–Si3 2.396 → 2.346", "Si7–Si2 2.396 → 2.346", "Si8–Si10 2.387 → 2.355", "Si9–Si7 2.387 → 2.355", "Si1–Pt1 2.327 → 2.302", "Si10–Si11 2.372 → 2.353"], "columns": "atom | place at x = 0, in Å from the defect's middle | move to x = 1, in Å | moments at x = 0 and 1, in μB", "nearest_atoms": ["Pt1 | -0.74 0.74 0.73 | -0.02 0.02 0.07 | 0.00 0.24", "Sb1 | 0.74 -0.74 -0.73 | -0.02 0.02 0.07 | 0.00 0.03", "Si1 | -2.16 2.16 -0.44 | 0.02 -0.01 0.03 | 0.00 0.02", "Si2 | 0.44 2.16 2.15 | 0.07 0.06 -0.07 | 0.00 0.12", "Si3 | -2.16 -0.44 2.15 | -0.06 -0.07 -0.07 | 0.00 0.13", "Si4 | 2.14 -2.14 0.84 | 0.01 -0.01 0.00 | 0.00 0.00", "Si5 | -0.84 -2.14 -2.14 | 0.01 0.02 0.03 | 0.00 0.02", "Si6 | 2.13 0.84 -2.13 | -0.02 -0.01 0.03 | 0.00 0.02", "Si7 | 1.90 3.44 0.75 | 0.07 0.06 0.01 | 0.00 0.05", "Si8 | -3.44 -1.90 0.75 | -0.06 -0.07 0.01 | 0.00 0.04", "Si9 | 3.29 4.82 2.12 | 0.04 0.04 0.00 | 0.00 0.03", "Si10 | -4.82 -3.29 2.12 | -0.04 -0.04 0.00 | 0.00 0.03", "Si11 | -6.19 -4.67 0.76 | -0.02 -0.03 0.00 | 0.00 0.01"]}, "curves_in_HSE06": {"columns": "x | Q in u½Å | the cell's energy in eV above its own minimum, of Pt_Si–Sb_Si(+1) | of Pt_Si–Sb_Si(0). Brackets mark a point that the curve leaves out, as one charge's electrons are changing their state there or before it, and a dash one that wasn't obtained.", "points": ["-4.33 | -8.87 | 2.558 | –", "-3.11 | -6.37 | 1.382 | –", "-2.02 | -4.14 | 0.597 | –", "-0.99 | -2.02 | 0.143 | (0.260)", "0.00 | 0.00 | 0.000 | 0.135", "0.25 | 0.51 | 0.009 | 0.076", "0.50 | 1.02 | 0.036 | 0.034", "0.75 | 1.54 | 0.080 | 0.009", "1.00 | 2.05 | 0.142 | 0.000", "2.03 | 4.15 | 0.555 | 0.141", "3.11 | 6.37 | (0.946) | 0.423", "5.62 | 11.52 | – | 2.241"]}, "host_crystal": {"primitive_cell_Å": ["0.0000 2.7221 -2.7221", "-2.7221 -2.7221 0.0000", "0.0000 2.7221 2.7221"], "supercell_matrix": [[-3, -6, -3], [-3, 0, 3], [-3, 0, -3]], "nearest_image_Å": 16.3, "means_over_directions_in_HSE06": {"optical_permittivity": 11.22, "static_permittivity": 11.2}, "masses_of_one_band_and_valley_in_HSE06": {"electron": {"density_of_states": 0.32, "harmonic_mean": 0.26}, "hole": {"density_of_states": 0.57, "harmonic_mean": 0.22}}}, "notes_on_the_results": {"notes_with_values_in_HSE06_unless_they_name_another_method": ["In r²SCAN the range of the hole's barrier includes an extension from a point at which two orbitals seem to mix, which tends to be too high.", "In r²SCAN the carrier changes its orbital on the defect between the minima. The curves keep to one orbital, so barriers beyond that change are less sure."]}, "run_times": ["HSE06 relaxation and search for lower electronic states in our DFT code, 3 runs (216 atoms): 37 to 93 s each on one H100.", "HSE06 in our DFT code: both charges' relaxations, the points of both curves, and the searches for lower electronic states (216 atoms): 367 s on one H100.", "HSE06 relaxation of the perfect supercell, and band edges in the primitive cell, in our DFT code (216 atoms): 14 s on one H100.", "HSE06 electron–phonon couplings with the band edges in our DFT code (216 atoms): 253 s on one H100.", "DD-r²SCAN in our DFT code: both charges' relaxations, the points of both curves, and the searches for lower electronic states (216 atoms): 940 s on one H100.", "DD-r²SCAN relaxation of the perfect supercell, and band edges in the primitive cell, in our DFT code (216 atoms): 26 s on one H200.", "HISS in our DFT code: both charges' relaxations, the points of both curves, and the searches for lower electronic states (216 atoms): 392 s on one H100.", "HISS relaxation of the perfect supercell, and band edges in the primitive cell, in our DFT code (216 atoms): 37 s on one H200.", "r²SCAN in our DFT code: both charges' relaxations, the points of both curves, and the searches for lower electronic states (216 atoms): 3,418 s on 32 vCPUs (AMD EPYC).", "r²SCAN relaxation of the perfect supercell, and band edges in the primitive cell, in our DFT code (216 atoms): 57 s on 32 vCPUs (AMD EPYC)."]}